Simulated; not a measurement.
{"formula": "La2Ir4ZnGe3", "space_group": "P-4m2", "property": "Bader charges", "method": {"name": "r²SCAN, with Bader's analysis of the density", "program": "our DFT code", "known_error": "In our tests on over 100 crystals, our DFT code's and VASP's mean charges of an element differed by 0.01 e in the median, and by about 0.3 e at most, in perchlorates, where our DFT code's match a calculation with all the electrons."}, "notes": ["Sites are numbered by element in the order of the structure's list, and are given only where an element's atoms differ by 0.05 e or more.", "A Bader charge is not an oxidation state: in a salt it's usually smaller, and in an alloy it also counts how the atoms share the space.", "Our own script averages the atoms' charges, and gives any maximum of the density on a bond between two like atoms of a non-metal or metalloid to those atoms.", "Electrons between the atoms, as in an electride, count as an atom's unless the density has a maximum there.", "The values leave out spin–orbit coupling."], "values": {"mean_charges_e": {"La": 1.65, "Ir": -1.09, "Zn": 0.35, "Ge": 0.24}, "charges_of_unlike_sites_e": {"Ir1": -0.85, "Ir2": -0.87, "Ir3": -1.33, "Ge1": 0.17, "Ge2": 0.28}, "mean_basin_volumes_Å3": {"La": 20.1, "Ir": 22.3, "Zn": 12.6, "Ge": 14.8}}, "structure": {"cell": {"a": 4.241, "c": 10.352}, "sites": [["La", "2g", 0, 0.5, 0.2542], ["Ir", "1a", 0, 0, 0], ["Ir", "1b", 0.5, 0.5, 0], ["Ir", "2g", 0, 0.5, 0.6333], ["Zn", "1c", 0.5, 0.5, 0.5], ["Ge", "1d", 0, 0, 0.5], ["Ge", "2g", 0, 0.5, 0.8722]], "relaxed_in": "r²SCAN", "starting_structure": "a calculated one from the Alexandria database"}, "ground_state": {"method": "r²SCAN", "program": "our DFT code", "energy_above_hull_meV_per_atom": 0, "magnetic_order": "none"}, "run_times": {"this_property": ["Our DFT code, r²SCAN single point with Bader charges (10 atoms, 486 k-points): 47 s on 4 vCPUs (AMD EPYC)."]}}